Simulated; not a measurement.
{"formula": "Ba2VSe4", "space_group": "P2_1/m", "property": "magnetic ordering temperature, exchange couplings and magnons", "method": {"name": "r²SCAN linear response, with a classical Monte Carlo", "program": "The DFT code and UppASD 6.0.2"}, "notes": ["These values belong to the calculated collinear order, which may well not be the real one, and another order would have others.", "The spins are turned slightly, with all the electrons free to relax, and the energy is mapped on E = −Σ J e·e over pairs of unit vectors, so a positive J favours parallel spins.", "The Curie–Weiss temperature is much rougher than an ordering temperature, and can have the wrong sign where couplings compete.", "A coupling's neighbours are the number of such pairs that an atom of its first site has, on average.", "With the same couplings, quantum spins S would have mean-field and Curie–Weiss temperatures (S + 1)/S times as large as these classical ones.", "The remaining notes are on the crystal's structure and ground state.", "r²SCAN+rVV10 can choose the wrong magnetic order, or give one to a crystal that really has none."], "caution": "Some of these results are doubtful; see the notes after them.", "values": {"curie_temperature_K": 14, "mean_field_temperature_K": 21, "curie_weiss_temperature_K": 21, "model_keeps_the_order": true, "magnon_bandwidth_meV": 24, "spin_wave_stiffness_meV_Å2": 57, "exchange_stiffness_pJ_per_m": 0.11, "mean_spins_with_what_they_induce_μB": {"V": 1.0}, "chief_couplings": [{"pair": "V–V", "distance_Å": 5.83, "neighbours": 1, "J_meV": 0.02}, {"pair": "V–V", "distance_Å": 5.83, "neighbours": 1, "J_meV": -0.01}, {"pair": "V–V", "distance_Å": 6.19, "neighbours": 1, "J_meV": 1.16}, {"pair": "V–V", "distance_Å": 6.19, "neighbours": 1, "J_meV": 0.55}, {"pair": "V–V", "distance_Å": 6.56, "neighbours": 2, "J_meV": 1.74}, {"pair": "V–V", "distance_Å": 6.89, "neighbours": 2, "J_meV": -0.44}, {"pair": "V–V", "distance_Å": 6.95, "neighbours": 2, "J_meV": 0.34}, {"pair": "V–V", "distance_Å": 8.51, "neighbours": 1, "J_meV": 0.22}, {"pair": "V–V", "distance_Å": 8.51, "neighbours": 1, "J_meV": 0.1}, {"pair": "V–V", "distance_Å": 9.78, "neighbours": 4, "J_meV": 0.05}]}, "structure": {"cell": {"a": 6.949, "b": 6.888, "c": 9.328, "beta": 109.42}, "sites": [["Ba", "2e", 0.1964, 0.25, 0.4156], ["Ba", "2e", 0.2907, 0.25, 0.9617], ["V", "2e", 0.7013, 0.25, 0.7863], ["Se", "2e", 0.862, 0.25, 0.0511], ["Se", "2e", 0.9182, 0.25, 0.6407], ["Se", "4f", 0.477, 0.5083, 0.7203]], "relaxed_in": "r²SCAN+rVV10", "starting_structure": "a calculated one from the Alexandria database"}, "ground_state": {"method": "r²SCAN+rVV10", "program": "dft", "energy_above_hull_meV_per_atom": 3, "magnetic_order": "ferromagnetic", "kind_of_order_is_decided_in_this_method": false}, "notes_on_the_results": {"notes": ["In this calculation it has a gap of only 0.09 eV. That is judged on a k-mesh, between whose points so narrow a gap may close.", "All of one atom's couplings add up to: V +5.51 meV. The model fades them out between 7 and 14 Å, and each sum is of the faded ones, though the chief couplings are given whole. Pairs that the crystal's symmetry relates have different couplings in this order, which no Heisenberg model on a rigid lattice would give. The couplings are therefore averaged for all but the magnons, and then add up to: V +5.51 meV.", "In the model this order is stable against every small turn, so no spiral, canting or other order lies lower.", "The magnons are from linear spin-wave theory without anisotropy. Their stiffness is the geometric mean of three principal values that run from 30 to 140 meV Å².", "The response is on a k-mesh of 45 points, with a smearing of 0.05 eV. The DFT code warned that this smearing is too wide for a gap on that mesh, so the couplings may be far from those at 0 K.", "The remaining notes are on the crystal's structure and ground state.", "The magnetic order is undecided, since an order that lay near or below parallel spins in rougher runs has no final run on this structure.", "A distortion to a lower symmetry shifts atoms by up to 0.01 Å, which is averaged out in the structure that is given.", "Calculated moments can open a gap as narrow as this crystal's in one that is really a metal, as r²SCAN's do in TaSe₂, though a real gap may also be wider."]}, "run_times": {"this_property": ["r²SCAN single point (28 atoms, 24 k-points, spin-polarised, light settings): 23 s on 16 vCPUs (AMD EPYC).", "r²SCAN single point with exchange couplings (28 atoms, 45 k-points, spin-polarised): 20 min on 16 vCPUs (Intel Xeon).", "UppASD, classical Heisenberg Monte Carlo temperature scan with the model's ground state and spin waves (4 spins and 108 couplings per cell, supercells of some thousands of spins): 76 s on 2 vCPUs (AMD EPYC).", "Together these used 5.6 vCPU-hours."]}}